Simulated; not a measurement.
{"formula": "ZnSe", "space_group": "P6_3mc", "property": "core-level shift in X-ray photoemission", "of": {"line": "Se 3d", "reference": "2H-NbSe₂, in space group 194"}, "method": {"name": "r²SCAN without spin–orbit coupling, with a core electron taken out of one atom in a supercell of 72 atoms, and the valence electrons relaxed (ΔSCF). Our own script subtracts the reference crystal's result", "program": "VASP 6.6.1, with our DFT code and pydefect 0.10.1 for a charged supercell's images", "known_error": "In our tests on 31 lines of mostly covalent crystals with a gap and no oxygen or halogen, it missed the measured shifts by 0.3 eV on average, usually too high, and by about 0.9 in diamond, AlN and ZnS, while in ionic oxides most shifts were about 1 eV too high."}, "notes": ["The hole leaves the supercell charged. The screening part includes a correction of +0.28 eV for its periodic images, with the electrons' permittivity of 6.3 to 6.4 that our DFT code gives in r²SCAN.", "Counted from the valence band's top, as the known error's measurements of such crystals are too, a shift tells as much of that top as of the atom's charge. Counted from the Fermi level, as most spectra are, the line would lie higher by up to that top's real distance from the conduction band. The top is r²SCAN's, whose error differs between kinds of state, so a small shift between two crystals with unlike tops may be the functional's.", "A positive shift is a higher binding energy than the reference's. The initial-state part is from the level's depth in the ground state, and the screening part is positive where the hole is screened less well than in the reference. Satellites, vibrations and surfaces are left out.", "The level's depth is from the crystal's own cell, and the screening part from two runs of the supercell with the same settings, with the hole and without. There the hole's atom is a species of its own, and the others may have softer PAW files.", "The reference was calculated at its measured structure.", "The remaining notes are on the crystal's structure and ground state.", "The gap in r²SCAN is typically 20 to 30% too narrow, by our tests."], "values": {"binding_energy_from_the_valence_band_top_eV": 53.5, "binding_energy_shift_eV": 0.4, "initial_state_part_eV": -0.42, "screening_part_eV": 0.82, "counted_from": "the valence band's top", "reference_counted_from": "the Fermi level"}, "structure": {"cell": {"a": 4, "c": 6.57}, "sites": [["Zn", "2b", "1/3", "2/3", 0], ["Se", "2b", "1/3", "2/3", 0.374]], "relaxed_in": "r²SCAN", "starting_structure": "a measured one from the Crystallography Open Database"}, "ground_state": {"method": "r²SCAN", "program": "our DFT code", "energy_above_hull_meV_per_atom": 0, "magnetic_order": "none"}, "run_times": {"this_property": ["Our DFT code, r²SCAN DFPT permittivity and Born charges with their ground state (4 atoms, 245 k-points, 847-point k-mesh for the density and further k-points of its own for the field's response): 41 s on 4 vCPUs (AMD EPYC).", "pydefect, image-charge correction: 2 s on 4 vCPUs (Intel Xeon).", "Its runs, timed or not, include those on its reference."]}}